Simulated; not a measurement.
{"formula": "RhBi4Te", "space_group": "C2/c", "property": "relaxed structure and formation energy", "method": {"name": "r²SCAN+rVV10", "program": "dft"}, "notes": ["A learned potential took the relaxation's first steps, and DFT finished it. No distortion of lower symmetry was looked for, except any that an order of spins or orbitals brings, so the crystal may be unstable against one.", "The hull is built from a list of measured and predicted phases of these elements, in the same method. Most of those were relaxed by a learned potential and then loosely by DFT, which in a few left the potential's cell as it was.", "In our tests the cohesive energies of 22 transition metals missed by 0.4 eV per atom on average, and a compound carries its elements' errors in proportion.", "Without spin–orbit coupling, which lowers free atoms of Tl, Pb, Bi and Po, the cohesive energy is too high.", "The states at the Fermi level are averaged over about 0.1 eV.", "A label such as Bi1 counts that element's sites, in the structure's order.", "The formation energy is relative to fcc Rh, rhombohedral Bi and trigonal Te.", "Our list of phases has no other structure of this formula, so none was compared."], "values": {"formation_energy_eV_per_atom": -0.1, "energy_above_hull_meV_per_atom": 119, "cohesive_energy_eV_per_atom": 3.19, "band_gap_eV": 0.0, "states_at_fermi_level_per_eV_per_atom": 0.4, "unenhanced_sommerfeld_coefficient_mJ_per_K2_per_mol_of_atoms": 0.93, "density_g_per_cm3": 10.16, "volume_Å3_per_atom": 29.05, "magnetic_order": "none", "formation_energy_with_spin_orbit_eV_per_atom": -0.067, "band_gap_with_spin_orbit_eV": 0.0, "states_at_fermi_level_with_spin_orbit_per_eV_per_atom": 0.48, "dimensions_of_bonding": 3, "is_polar": false, "nearest_neighbours_Å": {"Rh–Bi": 2.78, "Bi–Te": 3.23}, "neighbours": {"Rh": "8 Bi (2 at 2.78, 4 at 2.82 and 2 at 2.97 Å) and 2 Rh at 3.12 Å", "Bi1": "2 Rh at 2.82 and 2.97 Å, 4 Bi at 3.22 to 3.46 Å and 2 Te at 3.44 and 3.45 Å", "Bi2": "2 Rh at 2.78 and 2.82 Å (68° apart), 3 Te (1 at 3.23, 1 at 3.77 and 1 at 3.78 Å) and 5 Bi at 3.27 to 3.61 Å", "Te": "10 Bi at 3.23 to 3.78 Å"}, "lowest_mixture_of_other_formulas": [{"formula": "BiRhTe", "space_group": "P2_13", "share_of_atoms": 0.5, "formation_energy_eV_per_atom": -0.438, "structure_is_from": "the Materials Project"}, {"formula": "Bi", "share_of_atoms": 0.5}], "energy_above_that_mixture_meV_per_atom": 119}, "structure": {"cell": {"a": 9.026, "b": 13.395, "c": 6.19, "beta": 111.3}, "sites": [["Rh", "4e", 0, 0.0157, 0.25], ["Bi", "8f", 0.1005, 0.1702, 0.5817], ["Bi", "8f", 0.2462, 0.431, 0.8797], ["Te", "4e", 0, 0.3836, 0.25]], "relaxed_in": "r²SCAN+rVV10", "before_relaxation": {"source": "a calculated one from the Alexandria database", "space_group": "C2/c", "cell": {"a": 9.13, "b": 13.695, "c": 6.197, "beta": 111.28}, "sites": [["Rh", "4e", 0, 0.014, 0.25], ["Bi", "8f", 0.1022, 0.1685, 0.5797], ["Bi", "8f", 0.2438, 0.4323, 0.875], ["Te", "4e", 0, 0.381, 0.25]]}}, "notes_on_the_results": {"notes": ["The values with spin–orbit coupling rest on a further run, with no atom moved. All the others leave it out. In our tests on four compounds of Pb, formation energies lay 0.12 eV per atom below measured enthalpies on average without the coupling, and 0.03 below with it. The coupling's change in the states at the Fermi level is only rough, above all near a band's edge, since its tetrahedra aren't corrected for the bands' curvature.", "Through its 2 Te, Bi1 shares an edge with 1 Bi, and corners with 16 Bi (Bi–Te–Bi 56 to 156°). Through its 3 Te, Bi2 shares a face with 1 Bi, edges with 4 Bi, and corners with 16 Bi (Bi–Te–Bi 56 to 161°). That count leaves out Rh.", "No lower state came from starting with parallel or opposed spins."], "on_the_method": {"known_error": "On compounds with a large volume per atom in our tests, it missed measured formation enthalpies by 0.06 eV per atom and volumes by 1.7% on average. Its competing phases and elements may have used any of our builds. Put on one zero, their energies agreed within 0.13 meV per atom in nine of ten, but about one magnetic run in fifty ended in another state."}}, "run_times": {"relaxation_and_ground_state": ["The learned potential PET-MAD, first guess at the structure, which DFT may not use (12 atoms): 10 s on 4 vCPUs (AMD EPYC).", "r²SCAN+rVV10 single point (12 atoms, 24 k-points, spin-polarised): 41 s on 4 vCPUs (Intel Xeon).", "r²SCAN+rVV10 single point, 9 runs (light settings): from 6 s (12 atoms, 96 k-points) to 38 s (24 atoms, 48 k-points, spin-polarised) on 16 vCPUs, summing to 2.9 min.", "r²SCAN+rVV10 relaxation, 2 runs (12 atoms): 24 s (105 k-points, 11 steps) and 28 s (288 k-points, 7 steps) on 16 vCPUs (AMD EPYC).", "r²SCAN+rVV10 single point with band energies (12 atoms, 160 k-points, bands at 186 k-points): 13 s on 16 vCPUs (AMD EPYC).", "r²SCAN+rVV10 single point with density of states (12 atoms, 75 k-points, 600-point k-mesh for the density of states): 18 s on 16 vCPUs (AMD EPYC).", "r²SCAN+rVV10+SOC single point with density of states (12 atoms, 75 k-points, 600-point k-mesh for the density of states): 48 s on 16 vCPUs (AMD EPYC).", "Together these used 85 vCPU-minutes."]}}